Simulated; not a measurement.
{"material": "MoP on Si(001)", "family": "metallic compounds on silicon and germanium", "design": {"semiconductor": "Si", "face": "(001)", "contact": "MoP"}, "name": "MoP on Si(001)", "semiconductor": "Si", "semiconductor_face": "(001)", "contact": "MoP", "contact_structure": "relaxed from COD 1539074", "contact_space_group": "P-6m2", "spin": "none, so any magnetic order is left out", "terminating_element": null, "segregated_element": null, "method": "Periodic cells of alternating semiconductor and contact, each with two interfaces and its own orientation of the contact, which takes the strain. The learned potential PET-MAD chose each cell's endings and arrangement. Our DFT code then relaxed all but the semiconductor's middle in r²SCAN (PAW, 480 eV). A barrier joins r²SCAN's Fermi level to the bulk's HSE06 band edges through the electrostatic potential in that middle, with spin–orbit coupling in the valence edge. It and the interface energy are means of the cell's two interfaces. The interface energy is against the bulk semiconductor and the strained contact, whose strain energy is the learned potential's, at the chemical potentials given, which are in the middle of any range that is left free, and against the pure element for any added atoms. That with no reservoir has each cell at the potentials that favour it least, of those that the two crystals allow. A relaxation has settled once its forces are under 0.12 eV/Å and the next step promises under 0.03 eV, or once they are under 0.35 eV/Å and two steps have gained under 0.03 eV.", "check_against_measurements": {"summary": "This method failed its comparison with measurements on such contacts. Against published barriers of 12 compound contacts on Si and Ge, half of them sputtered nitrides and most with one reading, it was 0.30 eV off (root mean square). The difference between two contacts was 0.36 eV off, which is worse than the 0.26 eV of predicting none, and had the right sign in only 7 of 18 pairs that differ by 0.2 eV or more. Three of the nitrides, including the worst miss, had an amorphous layer at the interface, which the calculation lacks, but it fails without them too. SiGe and interface energies are unchecked. So these values are this method's, and aren't known to be a real contact's.", "properties": {}}, "notes": ["every interface is clean and at 0 K; the search lets the outer 3 to 4 Å of each crystal mix, which for a reactive metal can take up most or all of the contact, as that may be only 11 Å thick", "the search is short and can miss the lowest arrangement, and the barriers have no image lowering or band bending", "the k-mesh is shifted to leave out the zone's centre, so states at a band's very edge aren't sampled; a negative barrier means that the Fermi level lies in the band, and its size is rough", "VASP supplied the band edges' small steps from the k-mesh to the true extrema, and the spin–orbit shift"], "electron_barrier_eV": 0.46, "hole_barrier_eV": 0.66, "hse06_band_gap_eV": 1.12, "interface_energy_J_per_m2": 1.51, "interface_energy_with_no_reservoir_J_per_m2": 1.83, "values_are": "means over the cells", "cells_without_a_result": 0, "barrier_standard_error_eV": 0.15, "barrier_standard_error_is": "from these cells' scatter", "chemical_potentials_against_the_elements_eV": {"Si": 0.0, "Mo": -0.71, "P": -0.71}, "cells": [{"contact_face": "(0001)", "contact_strains_percent": [0.9, -2.9], "area_angstrom2": 44.4, "formula": "Mo20P25Si48", "electron_barrier_eV": 0.3, "hole_barrier_eV": 0.81, "interface_energy_J_per_m2": 1.37, "k_mesh": [6, 4, 1], "largest_force_eV_per_angstrom": 0.086, "relaxation_settled": true, "thickest_mixed_layer_angstrom": 0.0, "contact_atoms": 45, "contact_atoms_over_3.6_angstrom_from_the_semiconductors": 33, "structure_from_the_learned_potential": {"lattice_angstrom": [[3.846, 3.846, 0.0], [-7.693, 3.846, 0.0], [-0.018, -1.928, 37.141]], "species": ["P", "P", "P", "P", "P", "Mo", "Mo", "Mo", "Mo", "Mo", "P", "P", "P", "P", "P", "Si", "Si", "Si", "Si", "Si", "Si", "Si", "Si", "Si", "Si", "Si", "Si", "Si", "Si", "Si", "Si", "Si", "Si", "Si", "Si", "Si", "Si", "Si", "Si", "Si", "Si", "Si", "Si", "Si", "Si", "Si", "Si", "Si", "Si", "Si", "Si", "Si", "Si", "Si", "Si", "Si", "Si", "Si", "Si", "Si", "Si", "Si", "Si", "P", "P", "P", "P", "P", "Mo", "Mo", "Mo", "Mo", "Mo", "P", "P", "P", "P", "P", "Mo", "Mo", "Mo", "Mo", "Mo", "P", "P", "P", "P", "P", "Mo", "Mo", "Mo", "Mo", "Mo"], "cartesian_positions_angstrom": [[-2.068, 3.928, -15.39], [-5.131, 3.182, -15.378], [1.019, 4.704, -15.355], [-4.364, 6.269, -15.337], [0.256, 1.644, -15.324], [-0.787, 5.233, -13.823], [-3.807, 4.457, -13.774], [-1.565, 2.169, -13.748], [-6.883, 3.692, -13.742], [1.535, 2.937, -13.676], [-4.3, 6.219, -12.213], [0.197, 1.611, -12.205], [-2.056, 3.95, -12.178], [0.908, 4.778, -12.184], [-4.993, 3.155, -12.182], [-3.796, 2.048, -10.368], [-3.906, 6.492, -10.008], [0.006, 1.23, -9.987], [-1.879, 5.754, -8.969], [-1.954, 1.944, -8.868], [-5.78, 5.769, -8.782], [-1.913, 3.87, -7.53], [-5.686, 3.804, -7.489], [1.842, 3.871, -7.458], [-3.805, 3.843, -6.114], [3.854, 3.841, -6.158], [-0.04, 3.855, -6.098], [-3.846, 5.77, -4.76], [0.0, 1.923, -4.76], [0.0, 5.77, -4.76], [-1.923, 1.923, -3.4], [-1.923, 5.77, -3.4], [1.923, 1.923, -3.4], [-1.923, 3.846, -2.04], [-5.77, 3.846, -2.04], [1.923, 3.846, -2.04], [3.846, 3.846, -0.68], [0.0, 3.846, -0.68], [-3.846, 3.846, -0.68], [0.0, 1.923, 0.68], [0.0, 5.77, 0.68], [-3.846, 5.77, 0.68], [-1.923, 5.77, 2.04], [1.923, 1.923, 2.04], [-1.923, 1.923, 2.04], [-5.77, 3.846, 3.4], [1.923, 3.846, 3.4], [-1.923, 3.846, 3.4], [0.0, 3.846, 4.76], [-3.846, 3.846, 4.76], [0.0, 0.0, 4.76], [0.036, 5.765, 6.116], [-3.842, 5.763, 6.158], [-0.044, 1.931, 6.098], [1.837, 1.939, 7.456], [-1.846, 5.719, 7.495], [-1.917, 1.942, 7.53], [-5.787, 3.839, 8.783], [1.888, 3.856, 8.862], [-1.884, 3.822, 8.974], [-3.848, 6.99, 9.986], [-3.914, 4.56, 10.007], [0.05, 3.976, 10.368], [-1.172, 5.075, 12.183], [0.889, 2.85, 12.182], [-2.083, 2.021, 12.181], [-3.668, 7.375, 12.206], [-4.32, 4.287, 12.213], [-6.178, 4.857, 13.672], [-3.059, 5.61, 13.743], [2.262, 4.088, 13.746], [-3.83, 2.528, 13.777], [-0.806, 3.306, 13.823], [-3.609, 7.411, 15.322], [-4.386, 4.342, 15.337], [0.999, 2.776, 15.352], [-1.305, 5.1, 15.377], [-2.087, 2.001, 15.387], [-3.095, 5.63, 16.962], [-3.868, 2.551, 16.972], [2.301, 4.066, 16.964], [-6.165, 4.849, 16.955], [-0.784, 3.303, 16.976], [-1.313, 5.094, 18.569], [-2.079, 2.009, 18.569], [-3.608, 7.406, 18.569], [-4.381, 4.337, 18.569], [1.002, 2.783, 18.569], [-3.094, 5.63, 20.178], [-3.866, 2.55, 20.167], [2.302, 4.065, 20.175], [-6.163, 4.848, 20.186], [-0.783, 3.303, 20.163]]}, "structure_relaxed_in_r2scan": {"lattice_angstrom": [[3.846, 3.846, 0.0], [-7.693, 3.846, 0.0], [-0.012, -1.923, 37.049]], "species": ["P", "P", "P", "P", "P", "Mo", "Mo", "Mo", "Mo", "Mo", "P", "P", "P", "P", "P", "Si", "Si", "Si", "Si", "Si", "Si", "Si", "Si", "Si", "Si", "Si", "Si", "Si", "Si", "Si", "Si", "Si", "Si", "Si", "Si", "Si", "Si", "Si", "Si", "Si", "Si", "Si", "Si", "Si", "Si", "Si", "Si", "Si", "Si", "Si", "Si", "Si", "Si", "Si", "Si", "Si", "Si", "Si", "Si", "Si", "Si", "Si", "Si", "P", "P", "P", "P", "P", "Mo", "Mo", "Mo", "Mo", "Mo", "P", "P", "P", "P", "P", "Mo", "Mo", "Mo", "Mo", "Mo", "P", "P", "P", "P", "P", "Mo", "Mo", "Mo", "Mo", "Mo"], "cartesian_positions_angstrom": [[-2.068, 3.924, -15.364], [-5.142, 3.163, -15.359], [1.0, 4.695, -15.326], [-4.382, 6.252, -15.31], [0.235, 1.624, -15.293], [-0.799, 5.228, -13.772], [-3.814, 4.446, -13.752], [-1.582, 2.174, -13.721], [-6.894, 3.679, -13.727], [1.517, 2.93, -13.664], [-4.307, 6.204, -12.202], [0.188, 1.604, -12.191], [-2.094, 3.946, -12.112], [0.912, 4.755, -12.15], [-5.013, 3.159, -12.149], [-3.78, 2.067, -10.372], [-3.904, 6.494, -10.006], [0.017, 1.239, -9.98], [-1.874, 5.75, -8.979], [-1.946, 1.944, -8.867], [-5.772, 5.778, -8.772], [-1.907, 3.872, -7.529], [-5.682, 3.803, -7.496], [1.843, 3.879, -7.454], [-3.805, 3.84, -6.115], [3.856, 3.841, -6.165], [-0.036, 3.86, -6.094], [-3.846, 5.77, -4.76], [0.0, 1.923, -4.76], [0.0, 5.77, -4.76], [-1.923, 1.923, -3.4], [-1.923, 5.77, -3.4], [1.923, 1.923, -3.4], [-1.923, 3.846, -2.04], [-5.77, 3.846, -2.04], [1.923, 3.846, -2.04], [3.846, 3.846, -0.68], [0.0, 3.846, -0.68], [-3.846, 3.846, -0.68], [0.0, 1.923, 0.68], [0.0, 5.77, 0.68], [-3.846, 5.77, 0.68], [-1.923, 5.77, 2.04], [1.923, 1.923, 2.04], [-1.923, 1.923, 2.04], [-5.77, 3.846, 3.4], [1.923, 3.846, 3.4], [-1.923, 3.846, 3.4], [0.0, 3.846, 4.76], [-3.846, 3.846, 4.76], [0.0, 0.0, 4.76], [0.038, 5.764, 6.119], [-3.84, 5.764, 6.167], [-0.039, 1.937, 6.097], [1.84, 1.953, 7.458], [-1.84, 5.724, 7.502], [-1.91, 1.946, 7.535], [-5.778, 3.853, 8.78], [1.895, 3.864, 8.875], [-1.879, 3.826, 8.989], [-3.836, 7.006, 9.992], [-3.911, 4.568, 10.018], [0.063, 3.991, 10.383], [-1.182, 5.079, 12.164], [0.899, 2.83, 12.166], [-2.109, 2.02, 12.13], [-3.671, 7.371, 12.206], [-4.32, 4.279, 12.216], [-6.188, 4.85, 13.681], [-3.061, 5.6, 13.743], [2.252, 4.095, 13.738], [-3.829, 2.522, 13.768], [-0.812, 3.303, 13.788], [-3.624, 7.392, 15.312], [-4.394, 4.328, 15.329], [0.987, 2.771, 15.344], [-1.309, 5.085, 15.377], [-2.081, 2.0, 15.381], [-3.102, 5.624, 16.934], [-3.869, 2.547, 16.944], [2.296, 4.063, 16.935], [-6.174, 4.842, 16.921], [-0.784, 3.3, 16.953], [-1.324, 5.088, 18.536], [-2.087, 1.996, 18.535], [-3.616, 7.396, 18.535], [-4.396, 4.328, 18.536], [1.002, 2.767, 18.535], [-3.102, 5.624, 20.136], [-3.869, 2.548, 20.126], [2.297, 4.064, 20.134], [-6.173, 4.842, 20.148], [-0.783, 3.301, 20.117]]}}, {"contact_face": "(11-20)", "contact_strains_percent": [1.5, -1.8], "area_angstrom2": 88.8, "formula": "Mo40P40Si103", "electron_barrier_eV": 0.61, "hole_barrier_eV": 0.5, "interface_energy_J_per_m2": 1.66, "k_mesh": [4, 4, 1], "largest_force_eV_per_angstrom": 0.069, "relaxation_settled": true, "thickest_mixed_layer_angstrom": 0.0, "contact_atoms": 80, "contact_atoms_over_3.6_angstrom_from_the_semiconductors": 44, "structure_from_the_learned_potential": {"lattice_angstrom": [[3.846, 7.693, 0.0], [-7.693, 7.693, 0.0], [-1.833, 6.17, 36.48]], "species": ["P", "P", "P", "P", "P", "Mo", "Mo", "Mo", "Mo", "Mo", "Mo", "Mo", "P", "Mo", "Mo", "P", "Mo", "P", "P", "P", "Mo", "Mo", "Mo", "P", "P", "Mo", "P", "Mo", "P", "P", "Si", "Si", "Si", "Si", "Si", "Si", "Si", "Si", "Si", "Si", "Si", "Si", "Si", "Si", "Si", "Si", "Si", "Si", "Si", "Si", "Si", "Si", "Si", "Si", "Si", "Si", "Si", "Si", "Si", "Si", "Si", "Si", "Si", "Si", "Si", "Si", "Si", "Si", "Si", "Si", "Si", "Si", "Si", "Si", "Si", "Si", "Si", "Si", "Si", "Si", "Si", "Si", "Si", "Si", "Si", "Si", "Si", "Si", "Si", "Si", "Si", "Si", "Si", "Si", "Si", "Si", "Si", "Si", "Si", "Si", "Si", "Si", "Si", "Si", "Si", "Si", "Si", "Si", "Si", "Si", "Si", "Si", "Si", "Si", "Si", "Si", "Si", "Si", "Si", "Si", "Si", "Si", "Si", "Si", "Si", "Si", "Si", "Si", "Si", "Si", "Si", "Si", "Si", "P", "P", "Mo", "P", "P", "P", "Mo", "Mo", "Mo", "Mo", "P", "P", "Mo", "P", "Mo", "P", "P", "Mo", "Mo", "Mo", "Mo", "Mo", "Mo", "Mo", "Mo", "P", "P", "P", "P", "P", "Mo", "Mo", "Mo", "Mo", "Mo", "P", "P", "P", "P", "P", "Mo", "Mo", "Mo", "Mo", "Mo", "P", "P", "P", "P", "P"], "cartesian_positions_angstrom": [[-1.954, 7.344, -15.767], [-1.171, 4.23, -15.749], [-2.72, 10.459, -15.743], [-0.394, 1.18, -15.715], [-3.483, 13.511, -15.716], [1.263, 9.896, -15.786], [-3.355, 5.306, -15.785], [2.026, 6.817, -15.752], [-4.117, 8.393, -15.745], [-4.896, 11.438, -15.721], [-0.656, 6.027, -14.214], [-1.426, 9.153, -14.21], [-0.022, 11.19, -14.21], [-2.176, 12.265, -14.139], [0.124, 2.944, -14.099], [0.748, 8.105, -14.175], [-6.85, 7.617, -14.058], [-4.646, 6.652, -14.104], [1.539, 4.999, -14.097], [-5.341, 9.62, -13.993], [-3.298, 5.315, -12.712], [1.975, 6.807, -12.626], [1.119, 9.872, -12.6], [-1.227, 4.181, -12.543], [-1.838, 7.344, -12.495], [-3.948, 8.383, -12.46], [-2.568, 10.468, -12.43], [-4.806, 11.47, -12.432], [-3.488, 13.548, -12.406], [-0.479, 1.138, -12.304], [-0.692, 11.376, -11.414], [0.026, 7.777, -11.341], [0.625, 3.959, -11.264], [-3.892, 6.128, -10.427], [-4.055, 9.692, -10.349], [-3.903, 12.884, -10.31], [0.001, 1.977, -10.2], [0.148, 5.864, -10.014], [-0.006, 9.67, -9.998], [-1.926, 13.386, -9.012], [-1.976, 5.86, -8.924], [-2.089, 9.656, -8.883], [-5.809, 9.528, -8.819], [-1.877, 1.96, -8.781], [2.059, 5.782, -8.76], [-1.923, 3.932, -7.507], [-5.803, 7.591, -7.525], [-1.908, 11.552, -7.512], [-1.964, 7.73, -7.505], [-5.758, 11.493, -7.467], [1.979, 7.72, -7.429], [3.879, 7.69, -6.092], [-0.002, 3.864, -6.126], [-0.013, 7.696, -6.141], [0.005, 11.543, -6.132], [-3.876, 7.675, -6.136], [-3.826, 11.538, -6.123], [0.0, 1.923, -4.76], [0.0, 5.77, -4.76], [0.0, 9.616, -4.76], [-3.846, 5.77, -4.76], [-3.846, 9.616, -4.76], [-3.846, 13.462, -4.76], [-1.923, 13.462, -3.4], [-5.77, 9.616, -3.4], [1.923, 5.77, -3.4], [1.923, 9.616, -3.4], [-1.923, 5.77, -3.4], [-1.923, 9.616, -3.4], [-5.77, 7.693, -2.04], [-5.77, 11.539, -2.04], [1.923, 7.693, -2.04], [-1.923, 3.846, -2.04], [-1.923, 7.693, -2.04], [-1.923, 11.539, -2.04], [0.0, 11.539, -0.68], [-3.846, 7.693, -0.68], [-3.846, 11.539, -0.68], [3.846, 7.693, -0.68], [0.0, 3.846, -0.68], [0.0, 7.693, -0.68], [-3.846, 5.77, 0.68], [-3.846, 9.616, 0.68], [-3.846, 13.462, 0.68], [0.0, 1.923, 0.68], [0.0, 5.77, 0.68], [0.0, 9.616, 0.68], [1.923, 9.616, 2.04], [-1.923, 5.77, 2.04], [-1.923, 9.616, 2.04], [-1.923, 13.462, 2.04], [-5.77, 9.616, 2.04], [1.923, 5.77, 2.04], [-1.923, 3.846, 3.4], [-1.923, 7.693, 3.4], [-1.923, 11.539, 3.4], [-5.77, 7.693, 3.4], [-5.77, 11.539, 3.4], [1.923, 7.693, 3.4], [3.846, 7.693, 4.76], [0.0, 3.846, 4.76], [0.0, 7.693, 4.76], [0.0, 11.539, 4.76], [-3.846, 7.693, 4.76], [-3.846, 11.539, 4.76], [-0.035, 1.915, 6.156], [-0.007, 5.759, 6.111], [0.043, 9.623, 6.114], [-3.852, 5.769, 6.084], [-3.849, 9.633, 6.166], [-3.854, 13.458, 6.116], [-5.754, 5.788, 7.442], [-1.95, 5.708, 7.44], [-1.849, 9.659, 7.471], [1.913, 5.747, 7.471], [-5.817, 9.676, 7.533], [1.894, 9.551, 7.579], [-1.855, 7.673, 8.728], [-5.77, 7.703, 8.798], [-1.82, 11.601, 8.852], [-1.915, 3.816, 8.894], [1.816, 3.923, 8.944], [1.817, 7.577, 8.958], [-3.761, 7.873, 10.013], [-3.792, 11.604, 10.08], [-3.859, 15.283, 10.173], [-0.154, 6.902, 10.194], [-3.777, 4.085, 10.289], [-0.155, 4.239, 10.401], [-3.14, 6.089, 11.364], [-3.716, 9.727, 11.43], [-4.399, 13.382, 11.452], [2.492, 9.058, 11.567], [-0.362, 11.132, 12.463], [0.522, 8.187, 12.473], [-0.844, 6.123, 12.533], [1.401, 5.125, 12.576], [-5.649, 9.644, 12.586], [-5.022, 6.503, 12.61], [-7.181, 7.632, 12.706], [-0.068, 3.1, 12.708], [-2.598, 12.167, 12.74], [-1.694, 9.134, 12.794], [-1.422, 4.328, 14.19], [-2.202, 7.323, 14.216], [-3.648, 5.286, 14.194], [-0.677, 1.263, 14.282], [0.985, 9.978, 14.226], [-3.001, 10.415, 14.301], [-3.767, 13.522, 14.301], [-4.419, 8.34, 14.284], [1.773, 6.905, 14.296], [-5.17, 11.463, 14.324], [-0.946, 6.087, 15.873], [-1.722, 9.144, 15.881], [-0.172, 3.031, 15.888], [-2.492, 12.226, 15.895], [-7.112, 7.622, 15.906], [-0.302, 11.211, 15.846], [0.462, 8.159, 15.856], [-4.923, 6.565, 15.86], [1.231, 5.087, 15.872], [-5.698, 9.655, 15.88], [-3.65, 5.299, 17.484], [-4.415, 8.376, 17.483], [-5.181, 11.473, 17.484], [1.744, 6.87, 17.49], [0.969, 9.934, 17.489], [-1.465, 4.294, 17.496], [-2.231, 7.351, 17.495], [-2.997, 10.427, 17.503], [-3.769, 13.522, 17.513], [-0.692, 1.233, 17.508], [-2.493, 12.221, 19.12], [-7.109, 7.628, 19.118], [-0.178, 3.024, 19.123], [-0.957, 6.083, 19.125], [-1.722, 9.142, 19.125], [-0.306, 11.191, 19.12], [-4.926, 6.578, 19.098], [-5.692, 9.68, 19.09], [1.228, 5.078, 19.106], [0.46, 8.137, 19.124]]}, "structure_relaxed_in_r2scan": {"lattice_angstrom": [[3.846, 7.693, 0.0], [-7.693, 7.693, 0.0], [-1.811, 6.111, 36.453]], "species": ["P", "P", "P", "P", "P", "Mo", "Mo", "Mo", "Mo", "Mo", "Mo", "Mo", "P", "Mo", "Mo", "P", "Mo", "P", "P", "P", "Mo", "Mo", "Mo", "P", "P", "Mo", "P", "Mo", "P", "P", "Si", "Si", "Si", "Si", "Si", "Si", "Si", "Si", "Si", "Si", "Si", "Si", "Si", "Si", "Si", "Si", "Si", "Si", "Si", "Si", "Si", "Si", "Si", "Si", "Si", "Si", "Si", "Si", "Si", "Si", "Si", "Si", "Si", "Si", "Si", "Si", "Si", "Si", "Si", "Si", "Si", "Si", "Si", "Si", "Si", "Si", "Si", "Si", "Si", "Si", "Si", "Si", "Si", "Si", "Si", "Si", "Si", "Si", "Si", "Si", "Si", "Si", "Si", "Si", "Si", "Si", "Si", "Si", "Si", "Si", "Si", "Si", "Si", "Si", "Si", "Si", "Si", "Si", "Si", "Si", "Si", "Si", "Si", "Si", "Si", "Si", "Si", "Si", "Si", "Si", "Si", "Si", "Si", "Si", "Si", "Si", "Si", "Si", "Si", "Si", "Si", "Si", "Si", "P", "P", "Mo", "P", "P", "P", "Mo", "Mo", "Mo", "Mo", "P", "P", "Mo", "P", "Mo", "P", "P", "Mo", "Mo", "Mo", "Mo", "Mo", "Mo", "Mo", "Mo", "P", "P", "P", "P", "P", "Mo", "Mo", "Mo", "Mo", "Mo", "P", "P", "P", "P", "P", "Mo", "Mo", "Mo", "Mo", "Mo", "P", "P", "P", "P", "P"], "cartesian_positions_angstrom": [[-2.022, 7.293, -15.735], [-1.236, 4.181, -15.724], [-2.782, 10.408, -15.718], [-0.452, 1.128, -15.693], [-3.549, 13.468, -15.694], [1.206, 9.852, -15.786], [-3.42, 5.256, -15.771], [1.965, 6.772, -15.747], [-4.18, 8.349, -15.722], [-4.952, 11.401, -15.695], [-0.697, 5.993, -14.188], [-1.485, 9.109, -14.185], [-0.086, 11.136, -14.21], [-2.225, 12.218, -14.133], [0.062, 2.914, -14.095], [0.691, 8.064, -14.176], [-6.9, 7.58, -14.032], [-4.696, 6.596, -14.096], [1.472, 4.957, -14.079], [-5.4, 9.589, -13.96], [-3.294, 5.278, -12.713], [1.989, 6.781, -12.64], [1.131, 9.852, -12.622], [-1.231, 4.146, -12.461], [-1.852, 7.31, -12.44], [-3.98, 8.329, -12.453], [-2.593, 10.421, -12.402], [-4.838, 11.46, -12.437], [-3.481, 13.542, -12.347], [-0.487, 1.11, -12.249], [-0.713, 11.331, -11.451], [0.042, 7.736, -11.361], [0.634, 3.985, -11.214], [-3.921, 6.178, -10.443], [-4.034, 9.607, -10.307], [-3.935, 12.841, -10.266], [0.002, 1.985, -10.172], [0.098, 5.866, -9.947], [-0.003, 9.651, -10.003], [-1.934, 13.376, -9.005], [-2.044, 5.852, -8.923], [-2.079, 9.622, -8.87], [-5.805, 9.528, -8.795], [-1.879, 1.956, -8.775], [2.041, 5.799, -8.739], [-1.936, 3.927, -7.503], [-5.803, 7.582, -7.514], [-1.899, 11.535, -7.512], [-1.968, 7.708, -7.487], [-5.766, 11.504, -7.458], [1.978, 7.726, -7.414], [3.881, 7.691, -6.084], [-0.011, 3.866, -6.126], [-0.013, 7.698, -6.135], [0.002, 11.538, -6.124], [-3.882, 7.673, -6.127], [-3.826, 11.538, -6.129], [0.0, 1.923, -4.76], [0.0, 5.77, -4.76], [0.0, 9.616, -4.76], [-3.846, 5.77, -4.76], [-3.846, 9.616, -4.76], [-3.846, 13.462, -4.76], [-1.923, 13.462, -3.4], [-5.77, 9.616, -3.4], [1.923, 5.77, -3.4], [1.923, 9.616, -3.4], [-1.923, 5.77, -3.4], [-1.923, 9.616, -3.4], [-5.77, 7.693, -2.04], [-5.77, 11.539, -2.04], [1.923, 7.693, -2.04], [-1.923, 3.846, -2.04], [-1.923, 7.693, -2.04], [-1.923, 11.539, -2.04], [0.0, 11.539, -0.68], [-3.846, 7.693, -0.68], [-3.846, 11.539, -0.68], [3.846, 7.693, -0.68], [0.0, 3.846, -0.68], [0.0, 7.693, -0.68], [-3.846, 5.77, 0.68], [-3.846, 9.616, 0.68], [-3.846, 13.462, 0.68], [0.0, 1.923, 0.68], [0.0, 5.77, 0.68], [0.0, 9.616, 0.68], [1.923, 9.616, 2.04], [-1.923, 5.77, 2.04], [-1.923, 9.616, 2.04], [-1.923, 13.462, 2.04], [-5.77, 9.616, 2.04], [1.923, 5.77, 2.04], [-1.923, 3.846, 3.4], [-1.923, 7.693, 3.4], [-1.923, 11.539, 3.4], [-5.77, 7.693, 3.4], [-5.77, 11.539, 3.4], [1.923, 7.693, 3.4], [3.846, 7.693, 4.76], [0.0, 3.846, 4.76], [0.0, 7.693, 4.76], [0.0, 11.539, 4.76], [-3.846, 7.693, 4.76], [-3.846, 11.539, 4.76], [-0.037, 1.916, 6.145], [-0.008, 5.758, 6.115], [0.055, 9.624, 6.099], [-3.833, 5.77, 6.096], [-3.848, 9.636, 6.155], [-3.866, 13.456, 6.124], [-5.753, 5.795, 7.434], [-1.928, 5.721, 7.467], [-1.844, 9.684, 7.429], [1.899, 5.722, 7.493], [-5.817, 9.674, 7.514], [1.902, 9.544, 7.566], [-1.858, 7.739, 8.698], [-5.799, 7.714, 8.792], [-1.804, 11.602, 8.823], [-1.883, 3.801, 8.891], [1.818, 3.879, 8.967], [1.787, 7.57, 8.945], [-3.768, 7.883, 9.957], [-3.758, 11.572, 10.079], [-3.875, 15.211, 10.173], [-0.215, 7.12, 10.267], [-3.77, 4.086, 10.251], [-0.128, 4.03, 10.444], [-3.157, 6.104, 11.303], [-3.7, 9.693, 11.462], [-4.396, 13.304, 11.504], [2.552, 9.007, 11.545], [-0.393, 11.038, 12.373], [0.578, 8.116, 12.414], [-0.846, 6.048, 12.494], [1.381, 5.026, 12.537], [-5.655, 9.546, 12.549], [-5.039, 6.356, 12.53], [-7.17, 7.537, 12.734], [-0.07, 3.021, 12.752], [-2.587, 12.045, 12.774], [-1.673, 9.016, 12.786], [-1.486, 4.233, 14.178], [-2.266, 7.214, 14.196], [-3.715, 5.172, 14.205], [-0.714, 1.143, 14.299], [0.947, 9.854, 14.189], [-3.063, 10.274, 14.298], [-3.815, 13.404, 14.318], [-4.471, 8.232, 14.271], [1.742, 6.801, 14.285], [-5.212, 11.352, 14.316], [-0.991, 5.985, 15.85], [-1.772, 9.03, 15.874], [-0.217, 2.923, 15.89], [-2.53, 12.11, 15.892], [-7.149, 7.512, 15.912], [-0.344, 11.09, 15.822], [0.41, 8.05, 15.834], [-4.973, 6.45, 15.853], [1.182, 4.976, 15.855], [-5.748, 9.544, 15.868], [-3.698, 5.186, 17.473], [-4.463, 8.268, 17.472], [-5.227, 11.365, 17.467], [1.701, 6.762, 17.474], [0.921, 9.824, 17.478], [-1.515, 4.186, 17.487], [-2.284, 7.238, 17.482], [-3.041, 10.319, 17.497], [-3.813, 13.406, 17.509], [-0.742, 1.134, 17.506], [-2.534, 12.114, 19.121], [-7.152, 7.519, 19.117], [-0.222, 2.917, 19.121], [-1.005, 5.976, 19.104], [-1.77, 9.032, 19.115], [-0.35, 11.076, 19.11], [-4.971, 6.468, 19.083], [-5.742, 9.573, 19.074], [1.182, 4.982, 19.096], [0.414, 8.027, 19.117]]}}], "notes_on_the_results": {"notes": ["the search could add or remove atoms at the chemical potentials given, as if from a reservoir, and the interface energy includes what that gained; had the two crystals been their only source, with pure elements left over, the same cells would give 1.83 J/m², or less if those elements reacted in turn"]}, "run_times": ["structure search with the learned potential PET-MAD, 4 runs (93 to 183 atoms): 520 to 1,452 s each on 16 vCPUs (AMD EPYC, Intel Xeon).", "r²SCAN relaxation in our DFT code, 2 runs (93 to 183 atoms): 82 to 405 s each on 16 vCPUs (AMD EPYC, Intel Xeon).", "r²SCAN single point in our DFT code (93 atoms): 170 s on 16 vCPUs (AMD EPYC).", "r²SCAN single point in our DFT code (183 atoms): 160 s on 16 vCPUs (AMD EPYC)."]}